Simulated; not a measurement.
{"formula": "Ba2CuZn2", "space_group": "C2/m", "property": "orbital make-up of the electronic states", "method": {"name": "r²SCAN, with Löwdin's projections of the states", "program": "our DFT code", "known_error": "In our tests on 61 crystals, our DFT code and VASP agreed within 0.05 eV on a centre and 1 point on a share nine times in ten, but another choice of orbitals often changes a share by 10 to 60% of itself, and typically moves a centre by 0.1 eV, or by 0.3 for an early metal's d and 0.7 for a metal's p."}, "notes": ["Our DFT code projects the states on free atoms' orbitals, made orthogonal by Löwdin's method, and our own script averages over energy, so counts and shares are approximate.", "A shell's centre is the mean energy of the middle 80% of its filled states, over all its element's atoms, and its marks are the means around their 10% and 90% points. Its count includes its share of the bonds, so a formally empty shell has one too.", "In our tests against measurement (in arXiv:1505.05245 and arXiv:2007.11150), r²SCAN put the d states of Zn and Cd 1.6 to 3.2 eV too high.", "Energies are from the Fermi level, and states are counted down to −12 eV, or −17 for Ba 5p and Zn 3d. A shell may have gaps between its marks, so its centre is a mean and needn't be a level. Weight in a distant band can pull a mark far out, and the centre too.", "Densities of states are of both spins, and are converged to about 5%, except beside narrow peaks and in dips. Those at the Fermi level are averaged over about 0.1 eV, so beside a steep edge they take in its tail.", "The empty d shell of Ba is projected on for the shares, and not for the counts.", "The d shell of Ba is wide enough to take in part of the neighbours' states, so its weight at the Fermi level can be too high.", "These states are calculated without spin–orbit coupling, which would split Ba 5p."], "caution": "Some of these results are doubtful; see the notes after them.", "structure": {"cell": {"a": 12.077, "b": 4.429, "c": 12.216, "beta": 113.12}, "sites": [["Ba", "4i", 0.0909, 0, 0.393], ["Ba", "4i", 0.3015, 0, 0.8614], ["Cu", "4i", 0.4278, 0, 0.1782], ["Zn", "4i", 0.04, 0, 0.9093], ["Zn", "4i", 0.3766, 0, 0.3653]], "relaxed_in": "r²SCAN", "starting_structure": "a guess, made by putting other elements into a known structure and scaling its cell"}, "values": {"filled_shells": {"Ba 5p": {"electrons_per_atom": 6.0, "centre_eV": -14.15, "lower_mark_eV": -14.4, "upper_mark_eV": -14.0}, "Cu 3d": {"electrons_per_atom": 9.9, "centre_eV": -2.96, "lower_mark_eV": -3.2, "upper_mark_eV": -2.7}, "Zn 3d": {"electrons_per_atom": 10.0, "centre_eV": -7.42, "lower_mark_eV": -7.6, "upper_mark_eV": -7.3}}, "states_at_the_fermi_level_per_eV_per_atom": 0.72, "mean_states_per_eV_per_atom_in_ranges_from_the_fermi_level": {"−1.5 to 0 eV": 0.47, "−0.3 to 0 eV": 0.68, "0 to 0.3 eV": 0.79, "0 to 1.5 eV": 0.98}, "shares_at_the_fermi_level_percent": {"Ba 5d": 57, "Cu 3d": 2, "the rest": 41}, "states_at_the_fermi_level_per_eV_per_atom_of_its_element": {"Ba 5d": 1.02, "Cu 3d": 0.058, "Zn 3d": 0.005}}, "ground_state": {"method": "r²SCAN", "program": "our DFT code", "energy_above_hull_meV_per_atom": 51, "magnetic_order": "none"}, "notes_on_the_results": {"notes": ["Within 1.5 eV of the Fermi level the density of states, per eV and atom and averaged over about 0.1 eV, is highest (1.25) at +0.45 eV. Within 1.5 eV of the Fermi level it is lowest (0.18) at the lower end of that range.", "The rest of the states lies in shells that aren't named, such as most elements' outer s, or in no orbital, as between the atoms. At the Fermi level it is so large that the named shells are a poor description. Most metals' empty p shells aren't projected on, so their neighbours' counts and shares take in part of that weight."]}, "run_times": {"this_property": ["Our DFT code, r²SCAN single point with density of states, 2 runs (10 atoms, 9×9×9 k-mesh, 16×16×16 k-mesh for the density of states): 2.3 to 2.6 min each on 16 vCPUs (AMD EPYC).", "Of these, the runs added for the analysis of the shells (methods run: r²SCAN) used 42 vCPU-minutes.", "Of these, the runs added for the analysis of the Fermi level (methods run: r²SCAN) used 37 vCPU-minutes.", "A calculation may also rest on runs that weren't added for it."]}}